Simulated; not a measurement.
{"formula": "AcCoPaO5", "space_group": "C2/c", "property": "band gap", "method": {"name": "HSE06, without phonons or spin–orbit coupling, but for the values that name the coupling", "program": "dft", "known_error": "In our tests on 44 magnetic insulators of 3d metals, HSE06 missed the measured gap, mostly an edge of absorption, by 0.7 eV on average, and was usually too wide."}, "notes": ["Whether the gap is direct is judged in the zone of the magnetic cell, which is twice as large as the crystal's primitive cell and folds its bands.", "Excitations within a partly filled d shell can absorb light far below this gap.", "That is with the moments along c, and is only an estimate, since a magnet's band edges may be other states in the two methods.", "The remaining notes are on the crystal's structure and ground state.", "Few compounds of Pa have been made, so a missing competing phase is likelier than usual.", "r²SCAN+U can choose the wrong magnetic order, or give one to a crystal that really has none."], "structure": {"cell": {"a": 7.035, "b": 9.926, "c": 7.844, "beta": 110.74}, "sites": [["Co", "4e", 0, 0.3189, 0.25], ["Ac", "4e", 0, 0.659, 0.25], ["Pa", "4a", 0, 0, 0], ["O", "4e", 0, 0.9083, 0.25], ["O", "8f", 0.1128, 0.1989, 0.1102], ["O", "8f", 0.181, 0.45, 0.4254]], "relaxed_in": "r²SCAN+U (U = 2.3 eV on Co)", "starting_structure": "a calculated one from the Alexandria database"}, "values": {"band_gap_eV": 4.11, "gap_type": "direct", "least_direct_gap_eV": 4.11, "band_gap_with_spin_orbit_eV": 4.02, "sizes_of_the_largest_moments_within_atomic_spheres_μB": {"Co": 2.5}}, "ground_state": {"method": "r²SCAN+U", "program": "dft", "energy_above_hull_meV_per_atom": 124, "band_gap_eV": 2.84, "band_gap_with_spin_orbit_eV": 2.75, "magnetic_order": "antiferromagnetic"}, "notes_on_the_results": {"notes": ["The gap with spin–orbit coupling is HSE06's, less the 0.09 eV that the coupling takes from the gap in r²SCAN+U on this structure."]}, "run_times": {"this_property": ["HSE06 single point with band energies (32 atoms, 8 k-points, bands at 2 k-points, spin-polarised): 7.9 min on 32 vCPUs (Intel Xeon)."]}}